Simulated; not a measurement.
{"formula": "Cs3AmO2Cl4", "space_group": "C2/c", "property": "relaxed structure and formation energy", "method": {"name": "r²SCAN+rVV10", "program": "dft", "known_error": "On compounds of Pa to Cm in our tests, with or without rVV10, it missed over 50 measured formation enthalpies by 0.07 to 0.08 eV per atom and 147 volumes by 2.2% on average."}, "notes": ["DFT took every step of the relaxation. No distortion of lower symmetry was looked for, except any that an order of spins or orbitals brings, so the crystal may be unstable against one.", "The values with spin–orbit coupling rest on a further run, with no atom moved and the spins started along c. All the others leave it out. With Pa to Cm we haven't tested the coupling's effect on the formation energy against measurement, and it can differ much between functionals and between programs.", "The hull is built from a list of measured and predicted phases of these elements, in the same method. Most of those were relaxed by a learned potential and then loosely by DFT, which in a few left the potential's cell as it was.", "In our tests the cohesive energies of Th to Cm missed by up to 1 eV per atom.", "The density takes Am's mass number as 243.", "A label such as Cs1 counts that element's sites, in the structure's order.", "Our list of phases has no other structure of this formula, so none was compared.", "Nearly all the compounds of Am from which the hull is built are copies of like elements' compounds, so a missing competing phase is likelier than usual.", "A partly filled 5f shell has several states in r²SCAN, and a calculation can end in one that is up to 0.1 eV per atom above the lowest, with another gap and another ranking of the magnetic orders. In our tests against measurement, r²SCAN bound trivalent americium too weakly, by about 0.8 eV for each Am atom, and tetravalent by 0.4. So it can make americium divalent where it really isn't.", "The moments on americium are the spins alone, without the orbital moment, which opposes the spin and is usually as large or larger. The real moments on americium, and their order, may be quite different, or they may vanish.", "Americium has no stable isotope, so this crystal is radioactive.", "With spin–orbit coupling a gap in r²SCAN+rVV10 is usually too narrow, so it needn't be nearer the real one than the gap without.", "r²SCAN+rVV10 can choose the wrong magnetic order, or give one to a crystal that really has none."], "caution": "Some of these results are doubtful; see the notes after them.", "structure": {"cell": {"a": 15.628, "b": 7.101, "c": 12.592, "beta": 117.32}, "sites": [["Cs", "4e", 0, 0.0754, 0.25], ["Cs", "8f", 0.1485, 0.3093, 0.625], ["Am", "4c", 0.25, 0.25, 0], ["O", "8f", 0.1984, 0.1038, 0.868], ["Cl", "8f", 0.0965, 0.1799, 0.0458], ["Cl", "8f", 0.1543, 0.4442, 0.3636]], "relaxed_in": "r²SCAN+rVV10", "before_relaxation": {"source": "a guess, made by putting other elements into another crystal's structure, with its cell estimated from like compounds, by learned potentials and a fit to DFT's volumes", "space_group": "C2/c", "cell": {"a": 15.558, "b": 7.367, "c": 12.892, "beta": 117.16}, "sites": [["Cs", "4e", 0, 0.0842, 0.25], ["Cs", "8f", 0.1528, 0.3165, 0.6318], ["Am", "4c", 0.25, 0.25, 0], ["O", "8f", 0.195, 0.1147, 0.8655], ["Cl", "8f", 0.0946, 0.1877, 0.0448], ["Cl", "8f", 0.1595, 0.4443, 0.3729]]}}, "values": {"formation_energy_eV_per_atom": -2.353, "energy_above_hull_meV_per_atom": 38, "cohesive_energy_eV_per_atom": 3.94, "band_gap_eV": 1.22, "gap_is_direct": false, "least_direct_gap_eV": 1.23, "density_g_per_cm3": 4.36, "volume_Å3_per_atom": 31.04, "magnetic_order": "ferromagnetic", "kind_of_order_is_decided_in_this_method": false, "net_moment_μB_per_formula_unit": 4.0, "formation_energy_with_spin_orbit_eV_per_atom": -2.395, "band_gap_with_spin_orbit_eV": 0.95, "dimensions_of_bonding": 3, "is_polar": false, "nearest_neighbours_Å": {"Am–O": 1.81, "Am–Cl": 2.75, "Cs–O": 3.03}, "neighbours": {"Cs1": "2 O at 3.03 Å (130° apart) and 6 Cl (2 at 3.40, 2 at 3.61 and 2 at 3.78 Å)", "Cs2": "2 O at 3.15 Å and 6 Cl at 3.44 to 3.75 Å [1 more Cl at 4.23 Å]", "Am": "2 O at 1.81 Å (180° apart) and 4 Cl (2 at 2.75 and 2 at 2.76 Å) [AmO₂Cl₄ octahedron, uneven bonds]", "O": "1 Am at 1.81 Å and 3 Cs (1 at 3.03 and 2 at 3.15 Å)", "Cl1": "1 Am at 2.76 Å and 5 Cs at 3.55 to 3.78 Å", "Cl2": "1 Am at 2.75 Å and 4 Cs at 3.40 to 3.51 Å"}, "lowest_mixture_of_other_formulas": [{"formula": "CsCl", "space_group": "Pm-3m", "share_of_atoms": 0.5, "formation_energy_eV_per_atom": -2.341, "structure_is_from": "the Materials Project"}, {"formula": "AmO2", "space_group": "Fm-3m", "share_of_atoms": 0.3, "formation_energy_eV_per_atom": -3.181}, {"formula": "CsCl3", "space_group": "Pnma", "share_of_atoms": 0.2, "formation_energy_eV_per_atom": -1.332, "structure_is_by_analogy": true}], "energy_above_that_mixture_meV_per_atom": 38}, "notes_on_the_results": {"notes": ["The formation energy is relative to bcc Cs, double hcp Am (antiferromagnetic in r²SCAN+rVV10, unlike the real metal), O₂ molecules and Cl₂ molecules.", "The relaxed crystal is itself among the listed phases, one built by analogy with a form of Cs₃NpO₂Cl₄.", "The magnetic order is undecided, since the lowest states are too close to rank with confidence. The spins lie 7.1 Å or more apart and hardly couple, so they would be paramagnetic at all but the lowest temperatures.", "The band gap is indirect, from the zone-boundary point k = (0.5, 0.5, −0.5) to the zone-boundary point k = (1, 0, 0). Both edges of the gap belong to the majority spin. The least direct gap within one spin lies at the zone-boundary point k = (0.5, 0.5, −0.5). r²SCAN puts the filled 5f levels of americium too high and the empty ones too low, so the real gap may be much wider than r²SCAN's, as it was by 1.5 to 2 eV in our tests of three dioxides. Here k is in the reciprocal axes of the conventional cell."]}, "run_times": {"relaxation_and_ground_state": ["r²SCAN+rVV10 single point, 22 runs (spin-polarised): from 19 s (20 atoms, 16 k-points, light settings) to 5.9 min (40 atoms, 50 k-points) on 16 vCPUs, summing to 33 min.", "r²SCAN+rVV10 single point (20 atoms, 12 k-points, spin-polarised, light settings): 89 s on 4 vCPUs (Intel Xeon).", "r²SCAN+rVV10 relaxation (20 atoms, 18 k-points, spin-polarised, 6 steps): 2.7 min on 16 vCPUs (Intel Xeon).", "r²SCAN+rVV10 single point with band energies, 3 runs (20 atoms, spin-polarised): from 56 s (12 k-points, bands at 14 k-points) to 2.4 min (100 k-points, bands at 54 k-points) on 16 vCPUs (Intel Xeon), summing to 5.3 min.", "r²SCAN+rVV10+SOC single point with band energies, 2 runs (20 atoms, 12 k-points): 3.6 min (bands at 14 k-points) and 35 min (with a search for the band edges over many further k-points) on 16 vCPUs (Intel Xeon).", "Together these used 21 vCPU-hours."]}}